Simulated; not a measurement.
{"formula": "TaMoO4", "space_group": "I4_1md", "property": "magnetic ground state among collinear orders", "method": {"name": "r²SCAN+U (U = 2.7 eV on Mo)", "program": "dft", "known_error": "On oxides and halides with a U in our tests, it told rightly whether a magnet has a net moment or is an antiferromagnet in 158 of 184, missed measured ordered moments by 0.3 μB on average, and gave an order to 10 of 11 that really have none. Its competing phases and elements may have used one too. Put on one zero, their energies agreed within 0.13 meV per atom in nine of ten, but about one magnetic run in fifty ended in another state."}, "notes": ["The moments are spins alone, and a site's is that within a sphere whose radius is about 0.4 of its atom's shortest bond. That holds only a third to three quarters of a 4d or 5d ion's spin.", "The values with spin–orbit coupling rest on a further run, with no atom moved and the spins started along c. All the others leave it out.", "The gap in r²SCAN+U may be too narrow, but a U on Mo or W can also open a gap in a crystal that is really a metal.", "A U can give moments to a compound with one d electron that really has none, as it does the metal SrVO₃, and VO₂, whose ions really pair."], "caution": "Some of these results are doubtful; see the notes after them.", "structure": {"cell": {"a": 6.888, "c": 5.902}, "sites": [["Ta", "4a", 0, 0, 0], ["Mo", "4a", 0, 0, 0.4732], ["O", "8b", 0, 0.2853, 0.47], ["O", "8b", 0, 0.2933, 0.9969]], "relaxed_in": "r²SCAN+U (U = 2.7 eV on Mo)", "starting_structure": "a guess, made by putting other elements into another crystal's structure, and relaxing or resizing it with learned potentials"}, "values": {"magnetic_order": "ferromagnetic", "kind_of_order_is_decided_in_this_method": true, "net_moment_μB_per_formula_unit": 1.0, "magnetisation_T": 0.17, "site_moments_μB": {"Mo": 0.56}, "with_spin_orbit": {"sizes_of_spin_moments_μB": {"Mo": 0.56}, "net_spin_moment_μB_per_formula_unit": 1.0}, "without_it_on_the_same_k_points": {"sizes_of_spin_moments_μB": {"Mo": 0.56}, "net_spin_moment_μB_per_formula_unit": 1.0}, "list_of_orders": [{"order": "parallel spins", "energy_meV_per_magnetic_atom": 0}, {"order": "spins opposed in 1/4 of the Mo–Mo pairs at 3.75 Å and half at 6.89 Å", "energy_meV_per_magnetic_atom": 5.3}, {"order": "spins opposed in 1/4 of the Mo–Mo pairs at 3.75 Å and none at 6.89 Å", "energy_meV_per_magnetic_atom": 6.8}, {"order": "spins opposed in half of the Mo–Mo pairs at 3.75 Å and all at 6.89 Å", "energy_meV_per_magnetic_atom": 9.9}, {"order": "spins opposed in all of the Mo–Mo pairs at 3.75 Å and none at 6.89 Å", "energy_meV_per_magnetic_atom": 25}]}, "ground_state": {"method": "r²SCAN+U", "program": "dft", "energy_above_hull_meV_per_atom": 205}, "notes_on_the_results": {"notes": ["By their coarse meshes of k-points, the list's energies can be several meV off.", "The crystal lies 205 meV per atom above another structure of this formula, one from our own calculations in space group P-42_1m.", "This is the lowest state found from eight collinear starts. The list's distances and energies, per Mo, are from rougher runs with fewer k-points, on the structure relaxed from parallel spins. With the full k-points, and relaxed only where that promised a gain, the best other state lies 5.3 meV per Mo higher. The gap depends on the magnetic order: on the k-points of the final runs in r²SCAN+U, an order with opposed spins at +5.3 meV per Mo has a gap about 0.4 eV wider than the given order's. The list leaves out further states, from +13.7 up.", "The electrons with a U may settle in several states, and this is the lowest that a search found in this cell."]}}